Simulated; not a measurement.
{"material": "TiGe₂ on AlSb(001)", "family": "semiconductors under one contact", "design": {"semiconductor": "AlSb", "face": "(001)", "contact": "TiGe2"}, "name": "TiGe₂ on AlSb(001)", "semiconductor": "AlSb", "semiconductor_face": "(001)", "contact": "TiGe2", "contact_structure": "C54", "contact_space_group": "Fddd", "spin": "none, so any magnetic order is left out", "terminating_element": null, "segregated_element": null, "method": "Periodic cells of alternating semiconductor and contact, each with two interfaces and its own orientation of the contact, which takes the strain. The learned potential PET-MAD chose each cell's endings and arrangement. Our DFT code then relaxed all but the semiconductor's middle in r²SCAN (PAW, 480 eV). A barrier joins r²SCAN's Fermi level to the bulk's HSE06 band edges through the electrostatic potential in that middle, with spin–orbit coupling in the valence edge. It and the interface energy are means of the cell's two interfaces. The interface energy is against the bulk semiconductor and the strained contact, whose strain energy is the learned potential's, at the chemical potentials given, which are in the middle of any range that is left free, and against the pure element for any added atoms. That with no reservoir has each cell at the potentials that favour it least, of those that the two crystals allow. A relaxation has settled once its forces are under 0.12 eV/Å and the next step promises under 0.03 eV, or once they are under 0.35 eV/Å and two steps have gained under 0.03 eV.", "check_against_measurements": {"summary": "The calculated electron barriers were compared with 84 published values, for cleanly laid metals and a few silicides on 16 semiconductors, and their difference between two semiconductors under one contact was 0.42 eV off (root mean square), or 0.38 eV without two partly finished cases. Diamond, SiC, GaN and ZnO were then set aside, as their barriers had been 0.6 to 1.2 eV off in separate checks of changing the contact, and on the other eleven it was 0.30 eV off, against 0.58 eV for predicting none, with barriers that were 0.16 eV too low on average, and nearly 0.4 eV on ZnS, ZnTe and CdTe. The difference between two contacts on one III–V crystal was worse than predicting none, and so was that between two nitrides or other such compounds on Si or Ge. On Ge, counting a later comparison, six of the seven contacts that were calculated under 0.35 eV measure 0.49 to 0.60. The ordered alloys, InAs, GaSb, AlSb, AlP, BP, BAs, BeTe, CdSe, the polar faces of CdS, compound contacts on any of these but Si and Ge, hole barriers, interface energies and the effect of changing the face are unchecked.", "properties": {"electron barrier": {"bar": "missed, with an error in a change of 0.42 eV, against a bar of 0.40 and 1.50 for predicting no change, once two partly finished cases are counted", "least_change_taken_as_resolved": "0.45 eV"}}, "failed": {"a barrier's change between two contacts on one III–V crystal": "an error in a change of 0.22 eV, against a bar of 0.40 and 0.17 for predicting no change", "a barrier's change between two nitrides or other such compounds on Si or Ge": "an error in a change of 0.36 eV, against a bar of 0.40 and 0.26 for predicting no change"}}, "notes": ["every interface is clean and at 0 K; the search lets the outer 3 to 4 Å of each crystal mix, which for a reactive metal can take up most or all of the contact, as that may be only 11 Å thick", "the search is short and can miss the lowest arrangement, and the barriers have no image lowering or band bending", "the k-mesh is shifted to leave out the zone's centre, so states at a band's very edge aren't sampled; a negative barrier means that the Fermi level lies in the band, and its size is rough", "VASP supplied the band edges' small steps from the k-mesh to the true extrema, and the spin–orbit shift"], "caution": "Some of these results are doubtful; see the notes after them.", "electron_barrier_eV": 0.8, "hole_barrier_eV": 0.77, "hse06_band_gap_eV": 1.57, "interface_energy_J_per_m2": 1.12, "interface_energy_with_no_reservoir_J_per_m2": 1.36, "values_are": "means over the cells", "cells_without_a_result": 0, "barrier_standard_error_eV": 0.08, "barrier_standard_error_is": "from the 0.14 eV by which such a contact's cells usually scatter", "chemical_potentials_against_the_elements_eV": {"Al": -0.27, "Sb": -0.27, "Ti": -0.6, "Ge": -0.3}, "cells": [{"contact_face": "(100)", "contact_strains_percent": [1.4, -0.1], "area_angstrom2": 38.2, "formula": "Al16Ge19Sb16Ti11", "electron_barrier_eV": 0.86, "hole_barrier_eV": 0.71, "interface_energy_J_per_m2": 1.09, "rough_electron_barriers_at_the_semiconductors_upper_and_lower_faces_from_the_field_in_its_middle_eV": [0.8, 0.91], "k_mesh": [4, 4, 1], "largest_force_eV_per_angstrom": 0.07, "relaxation_settled": true, "thickest_mixed_layer_angstrom": 0.0, "contact_atoms": 30, "contact_atoms_over_3.6_angstrom_from_the_semiconductors": 19, "structure_from_the_learned_potential": {"lattice_angstrom": [[4.37, 4.37, 0.0], [-4.37, 4.37, 0.0], [-1.919, -1.024, 37.359]], "species": ["Ge", "Ge", "Ti", "Ge", "Ti", "Ge", "Ti", "Ti", "Ge", "Sb", "Sb", "Al", "Al", "Sb", "Sb", "Al", "Al", "Sb", "Sb", "Al", "Al", "Sb", "Sb", "Al", "Al", "Sb", "Sb", "Al", "Al", "Sb", "Sb", "Al", "Al", "Sb", "Sb", "Al", "Al", "Sb", "Sb", "Al", "Al", "Ti", "Ge", "Ge", "Ge", "Ge", "Ti", "Ti", "Ge", "Ge", "Ge", "Ti", "Ge", "Ge", "Ti", "Ge", "Ge", "Ti", "Ge", "Ge", "Ti", "Ge"], "cartesian_positions_angstrom": [[-1.737, 3.141, -14.14], [1.368, 3.133, -14.084], [-0.247, 7.49, -14.158], [0.234, 5.165, -13.04], [-2.431, 5.313, -12.934], [-0.659, 0.88, -12.681], [1.74, 6.73, -11.799], [0.204, 3.137, -11.557], [-0.993, 7.016, -11.419], [-2.154, 4.511, -10.155], [2.165, 4.697, -9.964], [-4.342, 4.329, -8.512], [-0.03, 4.307, -8.474], [0.002, 2.14, -6.942], [0.001, 6.526, -6.977], [-2.185, 2.185, -5.408], [2.185, 2.185, -5.408], [-2.185, 4.37, -3.863], [2.185, 4.37, -3.863], [0.0, 0.0, -2.318], [0.0, 4.37, -2.318], [0.0, 2.185, -0.772], [0.0, 6.555, -0.772], [2.185, 6.555, 0.772], [2.185, 2.185, 0.772], [-2.185, 4.37, 2.318], [2.185, 4.37, 2.318], [0.0, 0.0, 3.863], [0.0, 4.37, 3.863], [0.0, 2.185, 5.408], [0.0, 6.555, 5.408], [-2.185, 2.184, 6.935], [2.183, 2.184, 6.949], [2.141, 4.378, 8.497], [-2.138, 4.359, 8.497], [0.001, 8.736, 9.932], [-0.0, 4.369, 10.126], [0.067, 2.07, 11.58], [-0.052, 6.666, 11.597], [2.196, 6.501, 13.045], [-2.182, 6.495, 13.339], [-0.002, 8.658, 14.361], [1.385, 4.372, 14.336], [-1.371, 4.247, 14.346], [0.54, 2.087, 15.613], [-0.532, 6.507, 15.622], [2.189, 6.485, 15.76], [-0.002, 4.296, 16.861], [-2.854, 4.365, 16.814], [2.851, 4.23, 16.815], [0.715, 6.514, 18.156], [-2.181, 6.48, 18.155], [-0.719, 2.079, 18.148], [1.49, 4.304, 19.411], [-0.008, 8.663, 19.468], [-1.476, 4.291, 19.42], [0.698, 2.139, 20.675], [2.175, 6.47, 20.709], [-0.729, 6.475, 20.729], [-2.921, 4.284, 21.931], [0.006, 4.289, 21.993], [2.864, 4.332, 22.027]]}, "structure_relaxed_in_r2scan": {"lattice_angstrom": [[4.37, 4.37, 0.0], [-4.37, 4.37, 0.0], [-1.887, -1.008, 37.28]], "species": ["Ge", "Ge", "Ti", "Ge", "Ti", "Ge", "Ti", "Ti", "Ge", "Sb", "Sb", "Al", "Al", "Sb", "Sb", "Al", "Al", "Sb", "Sb", "Al", "Al", "Sb", "Sb", "Al", "Al", "Sb", "Sb", "Al", "Al", "Sb", "Sb", "Al", "Al", "Sb", "Sb", "Al", "Al", "Sb", "Sb", "Al", "Al", "Ti", "Ge", "Ge", "Ge", "Ge", "Ti", "Ti", "Ge", "Ge", "Ge", "Ti", "Ge", "Ge", "Ti", "Ge", "Ge", "Ti", "Ge", "Ge", "Ti", "Ge"], "cartesian_positions_angstrom": [[-1.775, 3.166, -14.152], [1.275, 3.092, -14.156], [-0.289, 7.502, -14.145], [0.197, 5.193, -13.081], [-2.454, 5.315, -12.879], [-0.656, 0.923, -12.713], [1.725, 6.679, -11.823], [0.366, 3.15, -11.603], [-0.979, 6.992, -11.386], [-2.142, 4.433, -10.128], [2.19, 4.729, -9.936], [-4.32, 4.333, -8.499], [-0.03, 4.317, -8.474], [0.005, 2.144, -6.933], [-0.001, 6.525, -6.961], [-2.185, 2.185, -5.408], [2.185, 2.185, -5.408], [-2.185, 4.37, -3.863], [2.185, 4.37, -3.863], [0.0, 0.0, -2.318], [0.0, 4.37, -2.318], [0.0, 2.185, -0.772], [0.0, 6.555, -0.772], [2.185, 6.555, 0.772], [2.185, 2.185, 0.772], [-2.185, 4.37, 2.318], [2.185, 4.37, 2.318], [0.0, 0.0, 3.863], [0.0, 4.37, 3.863], [0.0, 2.185, 5.408], [0.0, 6.555, 5.408], [-2.185, 2.176, 6.943], [2.184, 2.176, 6.954], [2.141, 4.368, 8.492], [-2.144, 4.35, 8.493], [-0.003, 8.721, 9.936], [-0.001, 4.354, 10.126], [0.064, 2.06, 11.58], [-0.07, 6.643, 11.592], [2.185, 6.503, 13.036], [-2.191, 6.5, 13.382], [0.015, 8.669, 14.381], [1.412, 4.404, 14.368], [-1.417, 4.228, 14.37], [0.54, 2.095, 15.634], [-0.568, 6.521, 15.647], [2.172, 6.499, 15.746], [0.005, 4.307, 16.842], [-2.908, 4.351, 16.867], [2.901, 4.275, 16.846], [0.705, 6.499, 18.151], [-2.186, 6.495, 18.1], [-0.722, 2.116, 18.148], [1.504, 4.319, 19.378], [-0.004, 8.672, 19.407], [-1.488, 4.304, 19.386], [0.703, 2.155, 20.605], [2.173, 6.474, 20.686], [-0.701, 6.478, 20.657], [-2.908, 4.319, 21.836], [0.02, 4.31, 21.938], [2.878, 4.313, 21.914]]}}, {"contact_face": "(113)", "contact_strains_percent": [0.1, -2.7], "area_angstrom2": 76.4, "formula": "Al32Ge43Sb36Ti25", "electron_barrier_eV": 0.82, "hole_barrier_eV": 0.76, "interface_energy_J_per_m2": 1.1, "rough_electron_barriers_at_the_semiconductors_upper_and_lower_faces_from_the_field_in_its_middle_eV": [0.87, 0.76], "k_mesh": [4, 4, 1], "largest_force_eV_per_angstrom": 0.117, "relaxation_settled": true, "thickest_mixed_layer_angstrom": 0.7, "contact_atoms": 68, "contact_atoms_over_3.6_angstrom_from_the_semiconductors": 44, "structure_from_the_learned_potential": {"lattice_angstrom": [[-8.74, 0.0, 0.0], [-4.37, -8.74, 0.0], [-4.926, -4.174, 40.171]], "species": ["Ti", "Ti", "Ti", "Ti", "Ge", "Ge", "Ge", "Ge", "Ge", "Ge", "Ge", "Ti", "Ge", "Ti", "Ti", "Ti", "Ge", "Ge", "Sb", "Sb", "Sb", "Ti", "Al", "Al", "Al", "Al", "Sb", "Sb", "Sb", "Sb", "Al", "Al", "Al", "Al", "Sb", "Sb", "Sb", "Sb", "Al", "Al", "Al", "Al", "Sb", "Sb", "Sb", "Sb", "Al", "Al", "Al", "Al", "Sb", "Sb", "Sb", "Sb", "Al", "Al", "Al", "Al", "Sb", "Sb", "Sb", "Sb", "Al", "Al", "Al", "Al", "Sb", "Sb", "Sb", "Sb", "Al", "Al", "Al", "Al", "Sb", "Sb", "Sb", "Sb", "Al", "Al", "Al", "Al", "Sb", "Sb", "Sb", "Sb", "Ge", "Sb", "Ti", "Ti", "Ti", "Ge", "Ti", "Ge", "Ge", "Ge", "Ge", "Ge", "Ge", "Ge", "Ti", "Ti", "Ti", "Ti", "Ge", "Ge", "Ge", "Ge", "Ge", "Ge", "Ge", "Ge", "Ti", "Ti", "Ti", "Ti", "Ge", "Ge", "Ge", "Ge", "Ge", "Ge", "Ge", "Ge", "Ti", "Ti", "Ti", "Ti", "Ge", "Ge", "Ge", "Ge", "Ge", "Ge", "Ge", "Ge"], "cartesian_positions_angstrom": [[-2.023, -2.847, -17.346], [-8.513, -7.207, -17.338], [-4.155, -5.222, -16.718], [-6.371, -0.862, -16.719], [-1.988, -0.163, -16.56], [-8.554, -4.567, -16.479], [-10.651, -6.999, -15.965], [-4.204, -2.544, -15.878], [-8.546, -1.801, -15.586], [-6.267, -6.045, -15.431], [-10.675, -4.075, -15.053], [-4.161, -7.914, -15.096], [-8.519, -8.548, -15.056], [-6.468, -3.382, -14.988], [-2.093, -1.483, -14.356], [-8.595, -5.917, -14.221], [-6.441, -0.44, -14.0], [-11.554, -6.059, -13.822], [-6.026, -7.622, -13.196], [-8.638, -3.217, -13.092], [-4.212, -3.114, -13.076], [-4.14, -0.087, -12.497], [-6.42, -2.107, -11.802], [-10.101, -6.391, -11.732], [-2.092, -2.144, -11.588], [-7.348, -6.42, -11.273], [-10.85, -8.626, -10.224], [-10.8, -4.37, -10.06], [-6.506, -4.238, -10.028], [-2.396, -0.008, -9.906], [-4.363, -8.711, -8.619], [-4.292, -4.436, -8.554], [-8.678, -4.308, -8.462], [-4.534, -0.047, -8.352], [-4.359, -6.584, -6.992], [-8.742, -6.523, -6.943], [-8.73, -2.114, -6.978], [-4.381, -2.28, -6.941], [-6.555, -2.185, -5.408], [-2.185, -2.185, -5.408], [-6.555, -6.555, -5.408], [-10.925, -6.555, -5.408], [-10.925, -8.74, -3.863], [-6.555, -8.74, -3.863], [-6.555, -4.37, -3.863], [-2.185, -4.37, -3.863], [-4.37, -4.37, -2.318], [-8.74, -4.37, -2.318], [0.0, 0.0, -2.318], [-4.37, 0.0, -2.318], [-4.37, -2.185, -0.772], [-8.74, -2.185, -0.772], [-4.37, -6.555, -0.772], [-8.74, -6.555, -0.772], [-10.925, -6.555, 0.772], [-6.555, -6.555, 0.772], [-6.555, -2.185, 0.772], [-2.185, -2.185, 0.772], [-2.185, -4.37, 2.318], [-6.555, -4.37, 2.318], [-10.925, -8.74, 2.318], [-6.555, -8.74, 2.318], [-4.37, 0.0, 3.863], [0.0, 0.0, 3.863], [-4.37, -4.37, 3.863], [-8.74, -4.37, 3.863], [-8.74, -6.555, 5.408], [-4.37, -6.555, 5.408], [-4.37, -2.185, 5.408], [-8.74, -2.185, 5.408], [-2.187, -2.217, 6.935], [-6.554, -2.087, 6.921], [-10.935, -6.578, 6.958], [-6.554, -6.584, 6.968], [-6.484, -4.287, 8.367], [-10.935, -4.396, 8.504], [-2.14, -0.078, 8.518], [-10.934, -8.712, 8.604], [-8.657, -4.318, 9.877], [-4.326, -0.1, 10.086], [-4.38, -4.288, 10.052], [-8.738, -0.193, 10.19], [-8.153, -6.457, 11.378], [-5.243, -6.517, 11.394], [-4.557, -2.243, 11.778], [-9.1, -2.437, 11.808], [-10.651, -8.48, 12.68], [-11.172, -5.033, 12.704], [-4.634, -8.692, 13.162], [-6.928, -4.29, 13.189], [-2.472, -2.349, 13.764], [-7.075, -1.789, 13.826], [-9.16, -6.662, 13.92], [-4.823, -5.863, 13.982], [-7.052, -8.422, 14.194], [-9.16, -4.013, 14.52], [-4.763, -3.237, 14.684], [-11.395, -7.564, 14.848], [-7.024, -5.708, 15.344], [-9.151, -1.275, 15.35], [-4.791, -0.591, 15.515], [-2.608, -4.983, 15.576], [-4.8, -7.35, 16.165], [-6.937, -3.002, 16.175], [-9.17, -6.72, 16.44], [-2.596, -2.327, 16.352], [-6.964, -0.353, 16.932], [-4.8, -4.659, 16.924], [-9.135, -3.967, 17.166], [-7.001, -8.365, 17.046], [-11.354, -6.301, 17.815], [-4.773, -1.943, 17.755], [-9.141, -1.302, 17.975], [-6.95, -5.678, 17.981], [-9.123, -8.043, 18.632], [-2.57, -3.649, 18.6], [-6.952, -3.007, 18.781], [-4.788, -7.398, 18.773], [-9.126, -5.36, 19.408], [-2.576, -0.962, 19.358], [-6.943, -0.294, 19.614], [-4.761, -4.658, 19.601], [-9.108, -2.616, 20.222], [-6.933, -7.001, 20.218], [-11.325, -6.355, 20.395], [-4.753, -1.963, 20.368], [-6.946, -4.33, 21.008], [-4.743, -8.707, 21.029], [-9.108, -8.055, 21.236], [-2.544, -3.701, 21.197], [-6.887, -1.643, 21.887], [-4.754, -6.043, 21.85], [-9.116, -5.325, 22.05], [-2.542, -0.942, 22.054], [-11.3, -7.688, 22.625], [-4.732, -3.298, 22.562]]}, "structure_relaxed_in_r2scan": {"lattice_angstrom": [[-8.74, 0.0, 0.0], [-4.37, -8.74, 0.0], [-5.04, -4.182, 40.176]], "species": ["Ti", "Ti", "Ti", "Ti", "Ge", "Ge", "Ge", "Ge", "Ge", "Ge", "Ge", "Ti", "Ge", "Ti", "Ti", "Ti", "Ge", "Ge", "Sb", "Sb", "Sb", "Ti", "Al", "Al", "Al", "Al", "Sb", "Sb", "Sb", "Sb", "Al", "Al", "Al", "Al", "Sb", "Sb", "Sb", "Sb", "Al", "Al", "Al", "Al", "Sb", "Sb", "Sb", "Sb", "Al", "Al", "Al", "Al", "Sb", "Sb", "Sb", "Sb", "Al", "Al", "Al", "Al", "Sb", "Sb", "Sb", "Sb", "Al", "Al", "Al", "Al", "Sb", "Sb", "Sb", "Sb", "Al", "Al", "Al", "Al", "Sb", "Sb", "Sb", "Sb", "Al", "Al", "Al", "Al", "Sb", "Sb", "Sb", "Sb", "Ge", "Sb", "Ti", "Ti", "Ti", "Ge", "Ti", "Ge", "Ge", "Ge", "Ge", "Ge", "Ge", "Ge", "Ti", "Ti", "Ti", "Ti", "Ge", "Ge", "Ge", "Ge", "Ge", "Ge", "Ge", "Ge", "Ti", "Ti", "Ti", "Ti", "Ge", "Ge", "Ge", "Ge", "Ge", "Ge", "Ge", "Ge", "Ti", "Ti", "Ti", "Ti", "Ge", "Ge", "Ge", "Ge", "Ge", "Ge", "Ge", "Ge"], "cartesian_positions_angstrom": [[-1.95, -2.825, -17.322], [-8.454, -7.198, -17.301], [-4.138, -5.232, -16.705], [-6.311, -0.864, -16.695], [-1.964, -0.123, -16.549], [-8.546, -4.537, -16.493], [-10.619, -6.994, -15.947], [-4.176, -2.55, -15.861], [-8.482, -1.813, -15.56], [-6.249, -6.076, -15.46], [-10.662, -4.106, -15.064], [-4.149, -7.905, -15.08], [-8.544, -8.623, -15.051], [-6.428, -3.448, -14.991], [-2.063, -1.489, -14.359], [-8.588, -5.968, -14.259], [-6.448, -0.412, -13.974], [-11.54, -6.058, -13.811], [-6.011, -7.639, -13.194], [-8.647, -3.254, -13.08], [-4.231, -3.125, -13.082], [-4.061, -0.092, -12.498], [-6.411, -2.053, -11.867], [-10.116, -6.427, -11.713], [-2.114, -2.14, -11.614], [-7.379, -6.408, -11.29], [-10.903, -8.633, -10.201], [-10.818, -4.363, -10.061], [-6.524, -4.216, -10.062], [-2.397, 0.011, -9.893], [-4.375, -8.703, -8.599], [-4.315, -4.427, -8.562], [-8.683, -4.304, -8.471], [-4.549, -0.045, -8.367], [-4.366, -6.571, -6.978], [-8.748, -6.524, -6.942], [-8.737, -2.114, -6.967], [-4.384, -2.269, -6.938], [-6.555, -2.185, -5.408], [-2.185, -2.185, -5.408], [-6.555, -6.555, -5.408], [-10.925, -6.555, -5.408], [-10.925, -8.74, -3.863], [-6.555, -8.74, -3.863], [-6.555, -4.37, -3.863], [-2.185, -4.37, -3.863], [-4.37, -4.37, -2.318], [-8.74, -4.37, -2.318], [0.0, 0.0, -2.318], [-4.37, 0.0, -2.318], [-4.37, -2.185, -0.772], [-8.74, -2.185, -0.772], [-4.37, -6.555, -0.772], [-8.74, -6.555, -0.772], [-10.925, -6.555, 0.772], [-6.555, -6.555, 0.772], [-6.555, -2.185, 0.772], [-2.185, -2.185, 0.772], [-2.185, -4.37, 2.318], [-6.555, -4.37, 2.318], [-10.925, -8.74, 2.318], [-6.555, -8.74, 2.318], [-4.37, 0.0, 3.863], [0.0, 0.0, 3.863], [-4.37, -4.37, 3.863], [-8.74, -4.37, 3.863], [-8.74, -6.555, 5.408], [-4.37, -6.555, 5.408], [-4.37, -2.185, 5.408], [-8.74, -2.185, 5.408], [-2.181, -2.202, 6.952], [-6.55, -2.093, 6.923], [-10.931, -6.562, 6.963], [-6.548, -6.597, 6.981], [-6.51, -4.29, 8.375], [-10.957, -4.382, 8.518], [-2.049, -0.08, 8.547], [-10.882, -8.705, 8.576], [-8.675, -4.275, 9.905], [-4.272, -0.099, 10.066], [-4.418, -4.281, 10.067], [-8.601, -0.167, 10.275], [-8.162, -6.454, 11.353], [-5.27, -6.511, 11.398], [-4.55, -2.215, 11.77], [-9.065, -2.435, 11.876], [-10.714, -8.381, 12.569], [-11.164, -5.016, 12.696], [-4.626, -8.67, 13.179], [-6.951, -4.314, 13.243], [-2.48, -2.3, 13.75], [-6.966, -1.697, 13.845], [-9.15, -6.658, 13.902], [-4.779, -5.862, 13.961], [-7.021, -8.401, 14.278], [-9.166, -3.992, 14.492], [-4.738, -3.226, 14.664], [-11.367, -7.583, 14.822], [-7.0, -5.723, 15.34], [-9.122, -1.27, 15.349], [-4.76, -0.586, 15.544], [-2.596, -4.988, 15.56], [-4.795, -7.36, 16.148], [-6.935, -3.031, 16.12], [-9.157, -6.706, 16.436], [-2.574, -2.32, 16.348], [-6.962, -0.345, 16.921], [-4.782, -4.642, 16.936], [-9.135, -3.995, 17.154], [-6.982, -8.383, 17.068], [-11.336, -6.334, 17.809], [-4.752, -1.966, 17.758], [-9.15, -1.311, 17.971], [-6.967, -5.673, 17.97], [-9.138, -8.064, 18.618], [-2.583, -3.676, 18.601], [-6.964, -2.993, 18.779], [-4.799, -7.378, 18.773], [-9.146, -5.344, 19.422], [-2.585, -0.959, 19.384], [-6.964, -0.318, 19.612], [-4.783, -4.688, 19.599], [-9.124, -2.646, 20.229], [-6.959, -7.024, 20.21], [-11.356, -6.353, 20.395], [-4.781, -1.959, 20.391], [-6.975, -4.348, 21.013], [-4.779, -8.714, 21.024], [-9.16, -8.049, 21.247], [-2.608, -3.675, 21.218], [-6.952, -1.631, 21.884], [-4.795, -6.031, 21.867], [-9.169, -5.345, 22.047], [-2.604, -0.961, 22.055], [-11.358, -7.706, 22.635], [-4.81, -3.331, 22.576]]}}, {"contact_face": "(131)", "contact_strains_percent": [0.5, -3.9], "area_angstrom2": 76.4, "formula": "Al32Ge46Sb32Ti26", "electron_barrier_eV": 0.74, "hole_barrier_eV": 0.83, "interface_energy_J_per_m2": 1.17, "rough_electron_barriers_at_the_semiconductors_upper_and_lower_faces_from_the_field_in_its_middle_eV": [0.58, 0.9], "k_mesh": [4, 4, 1], "largest_force_eV_per_angstrom": 0.109, "relaxation_settled": true, "thickest_mixed_layer_angstrom": 0.0, "contact_atoms": 72, "contact_atoms_over_3.6_angstrom_from_the_semiconductors": 52, "structure_from_the_learned_potential": {"lattice_angstrom": [[-8.74, 0.0, 0.0], [-4.37, -8.74, 0.0], [-0.793, 1.508, 39.844]], "species": ["Ge", "Ge", "Ge", "Ti", "Ge", "Ti", "Ti", "Ge", "Ge", "Ge", "Ti", "Ge", "Ti", "Ge", "Ti", "Ge", "Ge", "Ge", "Ge", "Ge", "Ge", "Ti", "Ti", "Al", "Al", "Al", "Al", "Sb", "Sb", "Sb", "Sb", "Al", "Al", "Al", "Al", "Sb", "Sb", "Sb", "Sb", "Al", "Al", "Al", "Al", "Sb", "Sb", "Sb", "Sb", "Al", "Al", "Al", "Al", "Sb", "Sb", "Sb", "Sb", "Al", "Al", "Al", "Al", "Sb", "Sb", "Sb", "Sb", "Al", "Al", "Al", "Al", "Sb", "Sb", "Sb", "Sb", "Al", "Al", "Al", "Al", "Sb", "Sb", "Sb", "Sb", "Al", "Al", "Al", "Al", "Sb", "Sb", "Sb", "Sb", "Ti", "Ti", "Ge", "Ti", "Ge", "Ge", "Ti", "Ge", "Ti", "Ge", "Ge", "Ge", "Ti", "Ge", "Ti", "Ge", "Ge", "Ti", "Ge", "Ti", "Ge", "Ge", "Ti", "Ge", "Ge", "Ge", "Ge", "Ti", "Ti", "Ge", "Ge", "Ge", "Ge", "Ti", "Ti", "Ge", "Ge", "Ge", "Ge", "Ti", "Ti", "Ge", "Ge", "Ge", "Ge", "Ti", "Ti", "Ge", "Ge"], "cartesian_positions_angstrom": [[-8.771, -5.809, -16.37], [-0.674, -1.405, -16.228], [-6.57, -1.448, -16.244], [-5.814, -5.777, -16.268], [-3.014, -5.739, -16.17], [-3.549, -1.462, -16.264], [-10.173, -3.767, -15.728], [-9.386, -8.246, -15.638], [-7.308, -3.815, -15.544], [-6.526, -8.114, -15.546], [-12.353, -8.126, -15.547], [-4.453, -3.729, -15.417], [-10.243, -6.456, -14.087], [-2.263, -2.171, -13.924], [-8.084, -2.068, -13.834], [-7.535, -6.388, -13.752], [-4.122, -6.129, -13.473], [-5.114, -8.641, -13.386], [-6.409, -0.055, -13.306], [-5.008, -2.178, -13.256], [-9.069, -4.391, -13.262], [-3.551, -0.082, -13.209], [-6.153, -4.363, -13.127], [-6.016, -6.827, -11.74], [-10.932, -6.467, -11.556], [-1.22, -2.163, -11.572], [-7.14, -2.125, -11.365], [-6.483, -4.488, -10.147], [-2.29, -0.094, -10.109], [-10.874, -4.265, -10.061], [-10.984, -8.658, -9.922], [-8.699, -4.417, -8.56], [-4.336, -4.326, -8.543], [-4.45, -8.729, -8.461], [-4.415, -0.01, -8.448], [-4.382, -6.514, -6.969], [-8.725, -6.55, -6.95], [-8.734, -2.22, -6.982], [-4.374, -2.197, -6.943], [-6.555, -2.185, -5.408], [-2.185, -2.185, -5.408], [-6.555, -6.555, -5.408], [-10.925, -6.555, -5.408], [-10.925, -8.74, -3.863], [-6.555, -8.74, -3.863], [-6.555, -4.37, -3.863], [-2.185, -4.37, -3.863], [-4.37, -4.37, -2.318], [-8.74, -4.37, -2.318], [0.0, 0.0, -2.318], [-4.37, 0.0, -2.318], [-4.37, -2.185, -0.772], [-8.74, -2.185, -0.772], [-4.37, -6.555, -0.772], [-8.74, -6.555, -0.772], [-10.925, -6.555, 0.772], [-6.555, -6.555, 0.772], [-6.555, -2.185, 0.772], [-2.185, -2.185, 0.772], [-2.185, -4.37, 2.318], [-6.555, -4.37, 2.318], [-10.925, -8.74, 2.318], [-6.555, -8.74, 2.318], [-4.37, 0.0, 3.863], [0.0, 0.0, 3.863], [-4.37, -4.37, 3.863], [-8.74, -4.37, 3.863], [-8.74, -6.555, 5.408], [-4.37, -6.555, 5.408], [-4.37, -2.185, 5.408], [-8.74, -2.185, 5.408], [-2.19, -2.128, 6.92], [-6.551, -2.128, 6.909], [-10.921, -6.587, 6.967], [-6.561, -6.633, 6.949], [-6.59, -4.358, 8.374], [-2.214, -4.311, 8.458], [-6.521, -0.031, 8.557], [-2.183, -0.039, 8.583], [-4.442, -4.349, 9.938], [-8.74, -4.255, 9.955], [-8.711, -0.134, 10.074], [-4.362, -0.072, 10.149], [-8.701, -6.424, 11.415], [-4.258, -6.525, 11.446], [-8.566, -2.243, 11.773], [-4.502, -2.38, 11.787], [-6.545, -4.497, 12.056], [-10.865, -4.457, 12.202], [-2.17, -2.02, 13.534], [-6.441, -1.753, 13.791], [-5.704, -6.232, 13.801], [-11.448, -6.287, 13.921], [-8.549, -6.09, 14.064], [-9.27, -8.527, 14.276], [-4.203, -4.05, 14.442], [-12.423, -8.651, 14.472], [-7.087, -4.06, 14.556], [-10.023, -4.064, 14.636], [-6.448, -8.466, 14.717], [-4.906, -2.16, 15.979], [-4.272, -6.712, 16.137], [-7.897, -2.302, 16.2], [-10.05, -6.797, 16.217], [-2.083, -2.334, 16.378], [-7.141, -6.665, 16.346], [-8.657, -4.668, 16.886], [-5.632, -4.607, 16.853], [-2.838, -4.714, 16.846], [-6.476, -0.328, 16.949], [-0.607, -0.31, 16.915], [-3.522, -0.3, 16.985], [-9.404, -2.968, 18.68], [-11.626, -7.313, 18.638], [-8.68, -7.344, 18.733], [-6.505, -2.97, 18.64], [-3.572, -3.004, 18.729], [-5.747, -7.371, 18.8], [-5.075, -0.965, 19.294], [-7.239, -5.307, 19.285], [-4.337, -5.336, 19.364], [-2.149, -0.982, 19.367], [-7.925, -0.969, 19.389], [-10.13, -5.352, 19.383], [-5.136, -3.63, 21.111], [-7.299, -8.018, 21.12], [-4.336, -8.01, 21.159], [-2.178, -3.635, 21.104], [-7.976, -3.641, 21.176], [-10.182, -8.023, 21.196], [-9.492, -1.608, 21.752], [-11.69, -5.959, 21.761], [-8.723, -5.999, 21.763], [-6.56, -1.626, 21.834], [-3.656, -1.671, 21.832], [-5.814, -6.026, 21.854]]}, "structure_relaxed_in_r2scan": {"lattice_angstrom": [[-8.74, 0.0, 0.0], [-4.37, -8.74, 0.0], [-0.769, 1.582, 39.836]], "species": ["Ge", "Ge", "Ge", "Ti", "Ge", "Ti", "Ti", "Ge", "Ge", "Ge", "Ti", "Ge", "Ti", "Ge", "Ti", "Ge", "Ge", "Ge", "Ge", "Ge", "Ge", "Ti", "Ti", "Al", "Al", "Al", "Al", "Sb", "Sb", "Sb", "Sb", "Al", "Al", "Al", "Al", "Sb", "Sb", "Sb", "Sb", "Al", "Al", "Al", "Al", "Sb", "Sb", "Sb", "Sb", "Al", "Al", "Al", "Al", "Sb", "Sb", "Sb", "Sb", "Al", "Al", "Al", "Al", "Sb", "Sb", "Sb", "Sb", "Al", "Al", "Al", "Al", "Sb", "Sb", "Sb", "Sb", "Al", "Al", "Al", "Al", "Sb", "Sb", "Sb", "Sb", "Al", "Al", "Al", "Al", "Sb", "Sb", "Sb", "Sb", "Ti", "Ti", "Ge", "Ti", "Ge", "Ge", "Ti", "Ge", "Ti", "Ge", "Ge", "Ge", "Ti", "Ge", "Ti", "Ge", "Ge", "Ti", "Ge", "Ti", "Ge", "Ge", "Ti", "Ge", "Ge", "Ge", "Ge", "Ti", "Ti", "Ge", "Ge", "Ge", "Ge", "Ti", "Ti", "Ge", "Ge", "Ge", "Ge", "Ti", "Ti", "Ge", "Ge", "Ge", "Ge", "Ti", "Ti", "Ge", "Ge"], "cartesian_positions_angstrom": [[-8.739, -5.819, -16.359], [-0.704, -1.424, -16.234], [-6.589, -1.44, -16.261], [-5.81, -5.791, -16.273], [-2.969, -5.773, -16.21], [-3.566, -1.469, -16.244], [-10.167, -3.797, -15.692], [-9.412, -8.257, -15.645], [-7.278, -3.808, -15.584], [-6.516, -8.124, -15.558], [-12.384, -8.12, -15.57], [-4.414, -3.771, -15.49], [-10.221, -6.479, -14.089], [-2.264, -2.198, -13.881], [-8.089, -2.101, -13.829], [-7.536, -6.406, -13.783], [-4.112, -6.159, -13.51], [-5.092, -8.66, -13.371], [-6.469, -0.029, -13.319], [-5.079, -2.166, -13.427], [-9.057, -4.437, -13.254], [-3.58, -0.099, -13.252], [-6.158, -4.393, -13.118], [-6.032, -6.83, -11.782], [-10.861, -6.421, -11.573], [-1.197, -2.146, -11.562], [-7.075, -2.114, -11.392], [-6.504, -4.468, -10.124], [-2.255, -0.07, -10.095], [-10.909, -4.253, -10.049], [-10.954, -8.64, -9.928], [-8.723, -4.412, -8.552], [-4.353, -4.316, -8.523], [-4.424, -8.721, -8.462], [-4.395, -0.004, -8.442], [-4.381, -6.512, -6.956], [-8.726, -6.545, -6.939], [-8.737, -2.214, -6.972], [-4.377, -2.187, -6.927], [-6.555, -2.185, -5.408], [-2.185, -2.185, -5.408], [-6.555, -6.555, -5.408], [-10.925, -6.555, -5.408], [-10.925, -8.74, -3.863], [-6.555, -8.74, -3.863], [-6.555, -4.37, -3.863], [-2.185, -4.37, -3.863], [-4.37, -4.37, -2.318], [-8.74, -4.37, -2.318], [0.0, 0.0, -2.318], [-4.37, 0.0, -2.318], [-4.37, -2.185, -0.772], [-8.74, -2.185, -0.772], [-4.37, -6.555, -0.772], [-8.74, -6.555, -0.772], [-10.925, -6.555, 0.772], [-6.555, -6.555, 0.772], [-6.555, -2.185, 0.772], [-2.185, -2.185, 0.772], [-2.185, -4.37, 2.318], [-6.555, -4.37, 2.318], [-10.925, -8.74, 2.318], [-6.555, -8.74, 2.318], [-4.37, 0.0, 3.863], [0.0, 0.0, 3.863], [-4.37, -4.37, 3.863], [-8.74, -4.37, 3.863], [-8.74, -6.555, 5.408], [-4.37, -6.555, 5.408], [-4.37, -2.185, 5.408], [-8.74, -2.185, 5.408], [-2.19, -2.139, 6.933], [-6.547, -2.136, 6.923], [-10.916, -6.586, 6.986], [-6.559, -6.62, 6.962], [-6.577, -4.354, 8.384], [-2.218, -4.321, 8.457], [-6.491, -0.039, 8.56], [-2.173, -0.044, 8.573], [-4.429, -4.359, 9.956], [-8.733, -4.269, 9.937], [-8.691, -0.128, 10.07], [-4.33, -0.101, 10.189], [-8.703, -6.437, 11.395], [-4.278, -6.534, 11.455], [-8.529, -2.271, 11.74], [-4.453, -2.449, 11.84], [-6.519, -4.558, 12.08], [-10.882, -4.521, 12.175], [-2.059, -1.943, 13.482], [-6.448, -1.767, 13.773], [-5.734, -6.246, 13.867], [-11.443, -6.312, 13.938], [-8.596, -6.089, 14.059], [-9.275, -8.563, 14.272], [-4.26, -4.075, 14.434], [-12.442, -8.679, 14.473], [-7.152, -4.05, 14.545], [-10.078, -4.035, 14.602], [-6.478, -8.488, 14.73], [-4.902, -2.168, 15.966], [-4.292, -6.714, 16.133], [-7.883, -2.321, 16.27], [-10.084, -6.8, 16.256], [-2.083, -2.309, 16.353], [-7.194, -6.682, 16.351], [-8.698, -4.675, 16.87], [-5.68, -4.621, 16.839], [-2.83, -4.718, 16.863], [-6.475, -0.34, 16.978], [-0.595, -0.312, 16.921], [-3.558, -0.314, 16.982], [-9.413, -2.975, 18.702], [-11.616, -7.33, 18.698], [-8.683, -7.342, 18.736], [-6.51, -2.972, 18.685], [-3.584, -2.992, 18.713], [-5.763, -7.362, 18.77], [-5.072, -0.964, 19.341], [-7.245, -5.308, 19.292], [-4.334, -5.329, 19.366], [-2.156, -0.97, 19.361], [-7.95, -0.964, 19.391], [-10.151, -5.344, 19.382], [-5.103, -3.598, 21.119], [-7.277, -7.984, 21.124], [-4.339, -7.963, 21.144], [-2.173, -3.592, 21.107], [-7.978, -3.61, 21.131], [-10.184, -7.99, 21.181], [-9.484, -1.567, 21.759], [-11.657, -5.923, 21.771], [-8.717, -5.975, 21.778], [-6.552, -1.596, 21.813], [-3.642, -1.617, 21.837], [-5.815, -5.968, 21.802]]}}], "notes_on_the_results": {"notes": ["in cell 2 the two interfaces together are rich in the semiconductor's anions, as the search could choose among a face's endings and add atoms; a real contact with fewer to draw on could have another barrier", "the search could add or remove atoms at the chemical potentials given, as if from a reservoir, and the interface energy includes what that gained; had the two crystals been their only source, with pure elements left over, the same cells would give 1.36 J/m², or less if those elements reacted in turn"]}, "run_times": ["structure search with the learned potential PET-MAD, 3 runs (62 to 136 atoms): 380 to 775 s each on 16 vCPUs (AMD EPYC).", "r²SCAN relaxation in our DFT code, 3 runs (62 to 136 atoms): 77 to 177 s each on 16 vCPUs (AMD EPYC).", "r²SCAN single point in our DFT code (62 atoms): 173 s on 16 vCPUs (AMD EPYC).", "r²SCAN single point in our DFT code, 2 runs (136 atoms): 219 to 304 s each on 16 vCPUs (AMD EPYC)."]}